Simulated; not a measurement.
{"material": "amorphous Zr₀.₇Sr₀.₃O₁.₂₄N₀.₃₁ on GaN", "family": "amorphous insulators on GaN and silicon carbide", "design": {"channel": "GaN", "host": "Zr", "guest": "Sr", "share": 0.3, "nitrogen": 0.2}, "what": "one periodic stack of amorphous Zr₀.₇Sr₀.₃O₁.₂₄N₀.₃₁ and GaN(0001), with two interfaces", "formula": "Ga120Sr12Zr28H18N134O56", "method": "Quenched from the melt with the learned potential PET-MAD, and partly relaxed in r²SCAN with the channel's inner planes held. The barriers use this stack's line-up, HSE06 edges for the channel, and dielectric-dependent PBE0 edges for the vibrating glass. The channel is two mirrored halves, whose backs are capped with hydrogen and face each other across a gap.", "check_against_measurements": {"summary": "Barriers for holes were compared with 18 photoemission values from three groups, mostly of simple oxides on GaN. A change of insulator within one group's values was 0.63 eV off, against 1.03 eV for predicting no change, but among the metal oxides alone it was hardly better than predicting no change. Barriers for electrons failed the same check (1.6 eV off, no better than no change), and oxynitrides, the interface's own dipole and the other properties are unchecked.", "properties": {"barrier for holes": {"bar": "missed, with an error in a change of 0.63 eV, where 0.5 was allowed and predicting no change gives 1.03", "least_change_taken_as_resolved": "0.65 eV"}}, "failed": {"barrier for electrons": "an error in a change of 1.63 eV, against a bar of 0.50 and 1.60 for predicting no change"}}, "caveats": ["The hybrid's gaps of these glasses can miss those of real films by about 2 eV either way. Silica's is 9.9 eV against a measured 8.9 (Afanas'ev and Stesmans, 2000), and MgO's barriers on GaN are 2.3 eV for holes and 0.1 for electrons, against a measured 1.2 and 2.8 (Supardan and colleagues, 2019)."], "caution": "Some of these results are doubtful; see the notes after them.", "against_photoemission": "This very pair wasn't compared. In the check's ZrO₂ on GaN, the insulator's conduction edge over the channel's valence edge is 0.32 eV below one group's measured value, and the barrier for holes is 0.75 eV above one group's measured value. Nitrogen moves the valence edge, and this design may miss by another amount.", "quench_ps": 13.8, "barriers_ev": {"electrons": 1.546, "holes": -0.257}, "r2scan_gap_at_one_k_point_ev": 0.874, "largest_force_left_ev_angstrom": 0.03, "structure_from_learned_potential": {"lattice_angstrom": [[9.567, 5.524, 0.0], [-9.567, 5.524, 0.0], [0.0, 0.0, 46.149]], "sites_fractional": [["Ga", 0.0027, 0.5006, 0.6101], ["Ga", 0.1765, 0.8411, 0.6105], ["Ga", 0.9832, 0.9686, 0.607], ["Ga", 0.1746, 0.3272, 0.6071], ["Ga", 0.3268, 0.6582, 0.608], ["Ga", 0.3381, 0.1651, 0.6064], ["Ga", 0.5121, 0.5055, 0.6093], ["Ga", 0.6609, 0.8292, 0.6107], ["Ga", 0.5051, 0.0031, 0.6085], ["Ga", 0.6694, 0.3339, 0.601], ["Ga", 0.8448, 0.6863, 0.6082], ["Ga", 0.8523, 0.1725, 0.6108], ["N", 0.1655, 0.6675, 0.5953], ["N", 0.3416, 0.0026, 0.5932], ["N", 0.1605, 0.152, 0.5956], ["N", 0.3403, 0.497, 0.5944], ["N", 0.4953, 0.8309, 0.5951], ["N", 0.5033, 0.336, 0.593], ["N", 0.6712, 0.6707, 0.5935], ["N", 0.8301, 0.9968, 0.5953], ["N", 0.6795, 0.1699, 0.5953], ["N", 0.8367, 0.5066, 0.5967], ["N", 0.0135, 0.8291, 0.5906], ["N", 0.0107, 0.3388, 0.5946], ["Ga", 0.1666, 0.6678, 0.5526], ["Ga", 0.3335, 0.999, 0.5516], ["Ga", 0.1651, 0.1639, 0.5521], ["Ga", 0.3347, 0.5002, 0.5519], ["Ga", 0.4995, 0.8327, 0.5524], ["Ga", 0.499, 0.3343, 0.5506], ["Ga", 0.667, 0.6675, 0.5518], ["Ga", 0.8322, 0.9992, 0.5525], ["Ga", 0.6682, 0.1647, 0.5516], ["Ga", 0.8363, 0.5036, 0.5517], ["Ga", 0.0022, 0.8332, 0.5501], ["Ga", 0.0011, 0.3341, 0.5521], ["N", 0.0, 0.5, 0.5378], ["N", 0.1667, 0.8333, 0.5378], ["N", 0.0, 0.0, 0.5378], ["N", 0.1667, 0.3333, 0.5378], ["N", 0.3333, 0.6667, 0.5378], ["N", 0.3333, 0.1667, 0.5378], ["N", 0.5, 0.5, 0.5378], ["N", 0.6667, 0.8333, 0.5378], ["N", 0.5, 0.0, 0.5378], ["N", 0.6667, 0.3333, 0.5378], ["N", 0.8333, 0.6667, 0.5378], ["N", 0.8333, 0.1667, 0.5378], ["Ga", 0.0, 0.5, 0.4954], ["Ga", 0.1667, 0.8333, 0.4954], ["Ga", 0.0, 0.0, 0.4954], ["Ga", 0.1667, 0.3333, 0.4954], ["Ga", 0.3333, 0.6667, 0.4954], ["Ga", 0.3333, 0.1667, 0.4954], ["Ga", 0.5, 0.5, 0.4954], ["Ga", 0.6667, 0.8333, 0.4954], ["Ga", 0.5, 0.0, 0.4954], ["Ga", 0.6667, 0.3333, 0.4954], ["Ga", 0.8333, 0.6667, 0.4954], ["Ga", 0.8333, 0.1667, 0.4954], ["N", 0.1667, 0.6667, 0.4815], ["N", 0.3333, 1.0, 0.4815], ["N", 0.1667, 0.1667, 0.4815], ["N", 0.3333, 0.5, 0.4815], ["N", 0.5, 0.8333, 0.4815], ["N", 0.5, 0.3333, 0.4815], ["N", 0.6667, 0.6667, 0.4815], ["N", 0.8333, 1.0, 0.4815], ["N", 0.6667, 0.1667, 0.4815], ["N", 0.8333, 0.5, 0.4815], ["N", 0.0, 0.8333, 0.4815], ["N", 1.0, 0.3333, 0.4815], ["Ga", 0.1667, 0.6667, 0.4391], ["Ga", 0.3333, 1.0, 0.4391], ["Ga", 0.1667, 0.1667, 0.4391], ["Ga", 0.3333, 0.5, 0.4391], ["Ga", 0.5, 0.8333, 0.4391], ["Ga", 0.5, 0.3333, 0.4391], ["Ga", 0.6667, 0.6667, 0.4391], ["Ga", 0.8333, 1.0, 0.4391], ["Ga", 0.6667, 0.1667, 0.4391], ["Ga", 0.8333, 0.5, 0.4391], ["Ga", 0.0, 0.8333, 0.4391], ["Ga", 1.0, 0.3333, 0.4391], ["N", 0.0, 0.5, 0.4253], ["N", 0.1667, 0.8333, 0.4253], ["N", 0.0, 0.0, 0.4253], ["N", 0.1667, 0.3333, 0.4253], ["N", 0.3333, 0.6667, 0.4253], ["N", 0.3333, 0.1667, 0.4253], ["N", 0.5, 0.5, 0.4253], ["N", 0.6667, 0.8333, 0.4253], ["N", 0.5, 0.0, 0.4253], ["N", 0.6667, 0.3333, 0.4253], ["N", 0.8333, 0.6667, 0.4253], ["N", 0.8333, 0.1667, 0.4253], ["Ga", 0.0, 0.5, 0.3829], ["Ga", 0.1667, 0.8333, 0.3829], ["Ga", 0.0, 0.0, 0.3829], ["Ga", 0.1667, 0.3333, 0.3829], ["Ga", 0.3333, 0.6667, 0.3829], ["Ga", 0.3333, 0.1667, 0.3829], ["Ga", 0.5, 0.5, 0.3829], ["Ga", 0.6667, 0.8333, 0.3829], ["Ga", 0.5, 0.0, 0.3829], ["Ga", 0.6667, 0.3333, 0.3829], ["Ga", 0.8333, 0.6667, 0.3829], ["Ga", 0.8333, 0.1667, 0.3829], ["N", 0.1667, 0.6667, 0.369], ["N", 0.3333, 1.0, 0.369], ["N", 0.1667, 0.1667, 0.369], ["N", 0.3333, 0.5, 0.369], ["N", 0.5, 0.8333, 0.369], ["N", 0.5, 0.3333, 0.369], ["N", 0.6667, 0.6667, 0.369], ["N", 0.8333, 1.0, 0.369], ["N", 0.6667, 0.1667, 0.369], ["N", 0.8333, 0.5, 0.369], ["N", 0.0, 0.8333, 0.369], ["N", 1.0, 0.3333, 0.369], ["H", 0.3333, 1.0, 0.3469], ["H", 0.1667, 0.1667, 0.3469], ["H", 0.3333, 0.5, 0.3469], ["H", 0.5, 0.8333, 0.3469], ["H", 0.6667, 0.6667, 0.3469], ["H", 0.6667, 0.1667, 0.3469], ["H", 0.8333, 0.5, 0.3469], ["H", 0.0, 0.8333, 0.3469], ["H", 1.0, 0.3333, 0.3469], ["Ga", 0.9981, 0.5058, 0.998], ["Ga", 0.1707, 0.8417, 0.9984], ["Ga", 0.9976, 0.9979, 0.999], ["Ga", 0.1657, 0.3334, 0.008], ["Ga", 0.3264, 0.6652, 0.9984], ["Ga", 0.3424, 0.1779, 0.0027], ["Ga", 0.5018, 0.5026, 0.0002], ["Ga", 0.6629, 0.8357, 0.0005], ["Ga", 0.5029, 0.0052, 0.0104], ["Ga", 0.6643, 0.3302, 0.9996], ["Ga", 0.8274, 0.6691, 0.9977], ["Ga", 0.8371, 0.1657, 0.9996], ["N", 0.1633, 0.6706, 0.013], ["N", 0.3352, 0.0064, 0.0153], ["N", 0.1656, 0.1655, 0.0144], ["N", 0.3331, 0.502, 0.0138], ["N", 0.4937, 0.8319, 0.0146], ["N", 0.5067, 0.3413, 0.0159], ["N", 0.6648, 0.6707, 0.0142], ["N", 0.8335, 0.9997, 0.0139], ["N", 0.674, 0.1685, 0.0156], ["N", 0.8304, 0.5026, 0.0126], ["N", 0.9992, 0.8329, 0.0127], ["N", 0.9999, 0.3382, 0.0136], ["Ga", 0.1658, 0.6671, 0.0554], ["Ga", 0.3308, 0.9997, 0.0578], ["Ga", 0.1658, 0.1645, 0.0573], ["Ga", 0.3356, 0.5022, 0.0569], ["Ga", 0.4994, 0.8306, 0.0574], ["Ga", 0.5019, 0.3352, 0.0571], ["Ga", 0.6675, 0.667, 0.0561], ["Ga", 0.8336, 0.9998, 0.0561], ["Ga", 0.67, 0.1697, 0.0578], ["Ga", 0.8331, 0.5013, 0.0552], ["Ga", 0.9992, 0.8323, 0.0554], ["Ga", 0.9982, 0.3346, 0.0569], ["N", 0.0, 0.5, 0.0701], ["N", 0.1667, 0.8333, 0.0701], ["N", 0.0, 0.0, 0.0701], ["N", 0.1667, 0.3333, 0.0701], ["N", 0.3333, 0.6667, 0.0701], ["N", 0.3333, 0.1667, 0.0701], ["N", 0.5, 0.5, 0.0701], ["N", 0.6667, 0.8333, 0.0701], ["N", 0.5, 0.0, 0.0701], ["N", 0.6667, 0.3333, 0.0701], ["N", 0.8333, 0.6667, 0.0701], ["N", 0.8333, 0.1667, 0.0701], ["Ga", 0.0, 0.5, 0.1126], ["Ga", 0.1667, 0.8333, 0.1126], ["Ga", 0.0, 0.0, 0.1126], ["Ga", 0.1667, 0.3333, 0.1126], ["Ga", 0.3333, 0.6667, 0.1126], ["Ga", 0.3333, 0.1667, 0.1126], ["Ga", 0.5, 0.5, 0.1126], ["Ga", 0.6667, 0.8333, 0.1126], ["Ga", 0.5, 0.0, 0.1126], ["Ga", 0.6667, 0.3333, 0.1126], ["Ga", 0.8333, 0.6667, 0.1126], ["Ga", 0.8333, 0.1667, 0.1126], ["N", 0.1667, 0.6667, 0.1264], ["N", 0.3333, 1.0, 0.1264], ["N", 0.1667, 0.1667, 0.1264], ["N", 0.3333, 0.5, 0.1264], ["N", 0.5, 0.8333, 0.1264], ["N", 0.5, 0.3333, 0.1264], ["N", 0.6667, 0.6667, 0.1264], ["N", 0.8333, 1.0, 0.1264], ["N", 0.6667, 0.1667, 0.1264], ["N", 0.8333, 0.5, 0.1264], ["N", 0.0, 0.8333, 0.1264], ["N", 1.0, 0.3333, 0.1264], ["Ga", 0.1667, 0.6667, 0.1688], ["Ga", 0.3333, 1.0, 0.1688], ["Ga", 0.1667, 0.1667, 0.1688], ["Ga", 0.3333, 0.5, 0.1688], ["Ga", 0.5, 0.8333, 0.1688], ["Ga", 0.5, 0.3333, 0.1688], ["Ga", 0.6667, 0.6667, 0.1688], ["Ga", 0.8333, 1.0, 0.1688], ["Ga", 0.6667, 0.1667, 0.1688], ["Ga", 0.8333, 0.5, 0.1688], ["Ga", 0.0, 0.8333, 0.1688], ["Ga", 1.0, 0.3333, 0.1688], ["N", 0.0, 0.5, 0.1827], ["N", 0.1667, 0.8333, 0.1827], ["N", 0.0, 0.0, 0.1827], ["N", 0.1667, 0.3333, 0.1827], ["N", 0.3333, 0.6667, 0.1827], ["N", 0.3333, 0.1667, 0.1827], ["N", 0.5, 0.5, 0.1827], ["N", 0.6667, 0.8333, 0.1827], ["N", 0.5, 0.0, 0.1827], ["N", 0.6667, 0.3333, 0.1827], ["N", 0.8333, 0.6667, 0.1827], ["N", 0.8333, 0.1667, 0.1827], ["Ga", 0.0, 0.5, 0.2251], ["Ga", 0.1667, 0.8333, 0.2251], ["Ga", 0.0, 0.0, 0.2251], ["Ga", 0.1667, 0.3333, 0.2251], ["Ga", 0.3333, 0.6667, 0.2251], ["Ga", 0.3333, 0.1667, 0.2251], ["Ga", 0.5, 0.5, 0.2251], ["Ga", 0.6667, 0.8333, 0.2251], ["Ga", 0.5, 0.0, 0.2251], ["Ga", 0.6667, 0.3333, 0.2251], ["Ga", 0.8333, 0.6667, 0.2251], ["Ga", 0.8333, 0.1667, 0.2251], ["N", 0.1667, 0.6667, 0.239], ["N", 0.3333, 1.0, 0.239], ["N", 0.1667, 0.1667, 0.239], ["N", 0.3333, 0.5, 0.239], ["N", 0.5, 0.8333, 0.239], ["N", 0.5, 0.3333, 0.239], ["N", 0.6667, 0.6667, 0.239], ["N", 0.8333, 1.0, 0.239], ["N", 0.6667, 0.1667, 0.239], ["N", 0.8333, 0.5, 0.239], ["N", 0.0, 0.8333, 0.239], ["N", 1.0, 0.3333, 0.239], ["H", 0.3333, 1.0, 0.2611], ["H", 0.1667, 0.1667, 0.2611], ["H", 0.3333, 0.5, 0.2611], ["H", 0.5, 0.8333, 0.2611], ["H", 0.6667, 0.6667, 0.2611], ["H", 0.6667, 0.1667, 0.2611], ["H", 0.8333, 0.5, 0.2611], ["H", 0.0, 0.8333, 0.2611], ["H", 1.0, 0.3333, 0.2611], ["O", 0.1473, 0.024, 0.7572], ["Zr", 0.2962, 0.736, 0.7315], ["Zr", 0.9307, 0.0934, 0.9256], ["Zr", 0.2123, 0.0798, 0.9372], ["Sr", 0.922, 0.8274, 0.7348], ["Sr", 0.0087, 0.7116, 0.9266], ["O", 0.5609, 0.546, 0.9083], ["Sr", 0.5265, 0.3525, 0.7949], ["O", 0.8201, 0.8796, 0.9106], ["O", 0.8918, 0.9043, 0.8215], ["O", 0.7095, 0.0758, 0.7731], ["Zr", 0.1038, 0.4062, 0.6704], ["Zr", 0.6655, 0.7183, 0.9335], ["O", 0.9752, 0.4946, 0.958], ["O", 0.6633, 0.2143, 0.8578], ["O", 0.4446, 0.0847, 0.7165], ["O", 0.177, 0.5528, 0.8079], ["O", 0.1546, 0.9441, 0.9052], ["N", 0.8923, 0.8227, 0.6418], ["O", 0.193, 0.8462, 0.8206], ["Zr", 0.8724, 0.1228, 0.7366], ["O", 0.8044, 0.6846, 0.9579], ["O", 0.9613, 0.772, 0.8693], ["N", 0.3555, 0.5992, 0.7518], ["O", 0.4044, 0.9655, 0.8766], ["N", 0.2015, 0.8847, 0.6508], ["O", 0.8244, 0.6335, 0.6972], ["O", 0.6843, 0.6834, 0.8529], ["N", 0.1393, 0.2172, 0.9225], ["O", 0.5202, 0.0423, 0.648], ["Sr", 0.112, 0.1692, 0.7937], ["O", 0.4305, 0.5039, 0.8098], ["O", 0.3939, 0.1047, 0.7745], ["Sr", 0.4307, 0.885, 0.9399], ["O", 0.0123, 0.0112, 0.9593], ["O", 0.9045, 0.1888, 0.6497], ["Sr", 0.9107, 0.3947, 0.7946], ["O", 0.7462, 0.4342, 0.9134], ["N", 0.5454, 0.5147, 0.6506], ["N", 0.2576, 0.102, 0.8524], ["O", 0.3649, 0.2148, 0.9642], ["O", 0.3149, 0.6628, 0.9597], ["O", 0.9601, 0.4129, 0.8542], ["Zr", 0.4998, 0.535, 0.7344], ["O", 0.635, 0.8411, 0.9616], ["Zr", 0.7875, 0.6947, 0.7985], ["Zr", 0.5579, 0.0954, 0.7534], ["O", 0.0187, 0.294, 0.7618], ["N", 0.3944, 0.2257, 0.9068], ["Zr", 0.3603, 0.0329, 0.6707], ["O", 0.4184, 0.8234, 0.6971], ["O", 0.9717, 0.0966, 0.8758], ["N", 0.4036, 0.6941, 0.8437], ["O", 0.6642, 0.5961, 0.7621], ["O", 0.9702, 0.761, 0.7817], ["O", 0.1485, 0.7914, 0.7357], ["Sr", 0.3146, 0.5018, 0.9249], ["O", 0.5143, 0.778, 0.9061], ["O", 0.1959, 0.3118, 0.6479], ["Zr", 0.8163, 0.3291, 0.9377], ["O", 0.2043, 0.8906, 0.9599], ["Zr", 0.1894, 0.2136, 0.8785], ["Zr", 0.8504, 0.8691, 0.864], ["N", 0.3188, 0.4692, 0.6959], ["Zr", 0.3173, 0.1649, 0.7351], ["Sr", 0.029, 0.0668, 0.6697], ["Zr", 0.4696, 0.5328, 0.8506], ["Sr", 0.7821, 0.5049, 0.8627], ["Zr", 0.2055, 0.8879, 0.7778], ["O", 0.839, 0.2033, 0.906], ["O", 0.902, 0.182, 0.8201], ["Zr", 0.4406, 0.6765, 0.6742], ["O", 0.8619, 0.1764, 0.9601], ["N", 0.2572, 0.4215, 0.8693], ["Sr", 0.0484, 0.6851, 0.6792], ["O", 0.1291, 0.5454, 0.7103], ["O", 0.0334, 0.2629, 0.7047], ["Zr", 0.457, 0.1811, 0.8683], ["O", 0.3836, 0.1966, 0.6456], ["O", 0.9871, 0.4799, 0.6509], ["N", 0.6437, 0.2802, 0.9606], ["N", 0.3748, 0.8444, 0.7714], ["Zr", 0.1795, 0.55, 0.8513], ["O", 0.7704, 0.5212, 0.812], ["O", 0.273, 0.6002, 0.6473], ["Zr", 0.5461, 0.3714, 0.9338], ["Zr", 0.3942, 0.6798, 0.7943], ["Zr", 0.3862, 0.3525, 0.6726], ["Zr", 0.1801, 0.8775, 0.8623], ["Zr", 0.1885, 0.4064, 0.7348], ["O", 0.7234, 0.1574, 0.72], ["Zr", 0.8371, 0.2025, 0.8601], ["O", 0.5223, 0.3758, 0.8511], ["O", 0.7056, 0.967, 0.8524], ["O", 0.891, 0.9976, 0.7687], ["Zr", 0.7231, 0.6939, 0.6678], ["O", 0.5972, 0.6858, 0.7044], ["O", 0.8573, 0.9797, 0.7082], ["Sr", 0.7257, 0.3872, 0.7124], ["O", 0.5055, 0.5088, 0.9605], ["O", 0.5028, 0.3712, 0.7104], ["N", 0.6151, 0.8013, 0.6508], ["O", 0.1713, 0.6909, 0.879], ["Sr", 0.69, 0.0257, 0.6757], ["N", 0.3147, 0.332, 0.7535], ["O", 0.6666, 0.2985, 0.7622], ["Zr", 0.7661, 0.9805, 0.8025], ["O", 0.6162, 0.7819, 0.797], ["O", 0.2476, 0.1346, 0.694], ["Zr", 0.5074, 0.8586, 0.8683]]}, "structure_after_r2scan": {"lattice_angstrom": [[9.567, 5.524, 0.0], [-9.567, 5.524, 0.0], [0.0, 0.0, 46.149]], "sites_fractional": [["Ga", 0.0016, 0.4992, 0.6097], ["Ga", 0.1738, 0.8382, 0.6103], ["Ga", 0.9804, 0.9668, 0.6074], ["Ga", 0.1713, 0.3256, 0.6075], ["Ga", 0.3259, 0.657, 0.608], ["Ga", 0.3346, 0.1631, 0.6063], ["Ga", 0.5086, 0.5021, 0.6094], ["Ga", 0.6583, 0.827, 0.6111], ["Ga", 0.5016, 0.0014, 0.6082], ["Ga", 0.6668, 0.3322, 0.6016], ["Ga", 0.841, 0.6832, 0.6081], ["Ga", 0.8482, 0.1698, 0.6103], ["N", 0.1646, 0.6658, 0.5948], ["N", 0.3385, 0.001, 0.593], ["N", 0.1578, 0.1507, 0.5954], ["N", 0.3375, 0.4948, 0.5943], ["N", 0.4933, 0.8297, 0.5949], ["N", 0.501, 0.3333, 0.5929], ["N", 0.6677, 0.668, 0.5934], ["N", 0.8276, 0.9944, 0.595], ["N", 0.6764, 0.1683, 0.5949], ["N", 0.8346, 0.5044, 0.5963], ["N", 0.0106, 0.8274, 0.5907], ["N", 0.0082, 0.3367, 0.5944], ["Ga", 0.1665, 0.6677, 0.5526], ["Ga", 0.3331, 0.9989, 0.5516], ["Ga", 0.1645, 0.1636, 0.5524], ["Ga", 0.3343, 0.4997, 0.5521], ["Ga", 0.4992, 0.8325, 0.5526], ["Ga", 0.4989, 0.3341, 0.5509], ["Ga", 0.6665, 0.6674, 0.552], ["Ga", 0.8317, 0.9986, 0.5526], ["Ga", 0.668, 0.1648, 0.5517], ["Ga", 0.8358, 0.5033, 0.552], ["Ga", 0.0021, 0.8331, 0.5504], ["Ga", 0.0011, 0.3339, 0.5522], ["N", 0.0, 0.5, 0.5378], ["N", 0.1667, 0.8333, 0.5378], ["N", 0.0, 0.0, 0.5378], ["N", 0.1667, 0.3333, 0.5378], ["N", 0.3333, 0.6667, 0.5378], ["N", 0.3333, 0.1667, 0.5378], ["N", 0.5, 0.5, 0.5378], ["N", 0.6667, 0.8333, 0.5378], ["N", 0.5, 0.0, 0.5378], ["N", 0.6667, 0.3333, 0.5378], ["N", 0.8333, 0.6667, 0.5378], ["N", 0.8333, 0.1667, 0.5378], ["Ga", 0.0, 0.5, 0.4954], ["Ga", 0.1667, 0.8333, 0.4954], ["Ga", 0.0, 0.0, 0.4954], ["Ga", 0.1667, 0.3333, 0.4954], ["Ga", 0.3333, 0.6667, 0.4954], ["Ga", 0.3333, 0.1667, 0.4954], ["Ga", 0.5, 0.5, 0.4954], ["Ga", 0.6667, 0.8333, 0.4954], ["Ga", 0.5, 0.0, 0.4954], ["Ga", 0.6667, 0.3333, 0.4954], ["Ga", 0.8333, 0.6667, 0.4954], ["Ga", 0.8333, 0.1667, 0.4954], ["N", 0.1667, 0.6667, 0.4815], ["N", 0.3333, 1.0, 0.4815], ["N", 0.1667, 0.1667, 0.4815], ["N", 0.3333, 0.5, 0.4815], ["N", 0.5, 0.8333, 0.4815], ["N", 0.5, 0.3333, 0.4815], ["N", 0.6667, 0.6667, 0.4815], ["N", 0.8333, 1.0, 0.4815], ["N", 0.6667, 0.1667, 0.4815], ["N", 0.8333, 0.5, 0.4815], ["N", 0.0, 0.8333, 0.4815], ["N", 1.0, 0.3333, 0.4815], ["Ga", 0.1667, 0.6667, 0.4391], ["Ga", 0.3333, 1.0, 0.4391], ["Ga", 0.1667, 0.1667, 0.4391], ["Ga", 0.3333, 0.5, 0.4391], ["Ga", 0.5, 0.8333, 0.4391], ["Ga", 0.5, 0.3333, 0.4391], ["Ga", 0.6667, 0.6667, 0.4391], ["Ga", 0.8333, 1.0, 0.4391], ["Ga", 0.6667, 0.1667, 0.4391], ["Ga", 0.8333, 0.5, 0.4391], ["Ga", 0.0, 0.8333, 0.4391], ["Ga", 1.0, 0.3333, 0.4391], ["N", 0.0, 0.5, 0.4253], ["N", 0.1667, 0.8333, 0.4253], ["N", 0.0, 0.0, 0.4253], ["N", 0.1667, 0.3333, 0.4253], ["N", 0.3333, 0.6667, 0.4253], ["N", 0.3333, 0.1667, 0.4253], ["N", 0.5, 0.5, 0.4253], ["N", 0.6667, 0.8333, 0.4253], ["N", 0.5, 0.0, 0.4253], ["N", 0.6667, 0.3333, 0.4253], ["N", 0.8333, 0.6667, 0.4253], ["N", 0.8333, 0.1667, 0.4253], ["Ga", 0.0, 0.5, 0.3829], ["Ga", 0.1667, 0.8333, 0.3829], ["Ga", 0.0, 0.0, 0.3829], ["Ga", 0.1667, 0.3333, 0.3829], ["Ga", 0.3333, 0.6667, 0.3829], ["Ga", 0.3333, 0.1667, 0.3829], ["Ga", 0.5, 0.5, 0.3829], ["Ga", 0.6667, 0.8333, 0.3829], ["Ga", 0.5, 0.0, 0.3829], ["Ga", 0.6667, 0.3333, 0.3829], ["Ga", 0.8333, 0.6667, 0.3829], ["Ga", 0.8333, 0.1667, 0.3829], ["N", 0.1667, 0.6667, 0.369], ["N", 0.3333, 1.0, 0.369], ["N", 0.1667, 0.1667, 0.369], ["N", 0.3333, 0.5, 0.369], ["N", 0.5, 0.8333, 0.369], ["N", 0.5, 0.3333, 0.369], ["N", 0.6667, 0.6667, 0.369], ["N", 0.8333, 1.0, 0.369], ["N", 0.6667, 0.1667, 0.369], ["N", 0.8333, 0.5, 0.369], ["N", 0.0, 0.8333, 0.369], ["N", 1.0, 0.3333, 0.369], ["H", 0.3333, 1.0, 0.3469], ["H", 0.1667, 0.1667, 0.3469], ["H", 0.3333, 0.5, 0.3469], ["H", 0.5, 0.8333, 0.3469], ["H", 0.6667, 0.6667, 0.3469], ["H", 0.6667, 0.1667, 0.3469], ["H", 0.8333, 0.5, 0.3469], ["H", 0.0, 0.8333, 0.3469], ["H", 1.0, 0.3333, 0.3469], ["Ga", 0.9958, 0.5045, 0.9971], ["Ga", 0.1681, 0.8407, 0.9978], ["Ga", 0.9948, 0.9963, 0.9985], ["Ga", 0.1647, 0.3329, 0.007], ["Ga", 0.3243, 0.6639, 0.9979], ["Ga", 0.3407, 0.1776, 0.0019], ["Ga", 0.5004, 0.5022, 0.9996], ["Ga", 0.661, 0.8356, 0.9996], ["Ga", 0.5028, 0.0066, 0.0089], ["Ga", 0.6625, 0.3284, 0.9989], ["Ga", 0.8248, 0.668, 0.9967], ["Ga", 0.836, 0.165, 0.9995], ["N", 0.1612, 0.6697, 0.0127], ["N", 0.3342, 0.0063, 0.0147], ["N", 0.1637, 0.1645, 0.0142], ["N", 0.3321, 0.5015, 0.0138], ["N", 0.4921, 0.8322, 0.0142], ["N", 0.5049, 0.3406, 0.0155], ["N", 0.6634, 0.6708, 0.0138], ["N", 0.8316, 0.9987, 0.0138], ["N", 0.6738, 0.1685, 0.0156], ["N", 0.8286, 0.5018, 0.0123], ["N", 0.9971, 0.8316, 0.0125], ["N", 0.9992, 0.3381, 0.0134], ["Ga", 0.1652, 0.6669, 0.055], ["Ga", 0.3309, 0.9998, 0.0572], ["Ga", 0.1655, 0.1645, 0.0569], ["Ga", 0.3353, 0.5019, 0.0566], ["Ga", 0.4992, 0.831, 0.0568], ["Ga", 0.5018, 0.3352, 0.0567], ["Ga", 0.6674, 0.6672, 0.0557], ["Ga", 0.8332, 0.9995, 0.0558], ["Ga", 0.6697, 0.1694, 0.0575], ["Ga", 0.8328, 0.5013, 0.0548], ["Ga", 0.9987, 0.8319, 0.055], ["Ga", 0.9983, 0.3348, 0.0564], ["N", 0.0, 0.5, 0.0701], ["N", 0.1667, 0.8333, 0.0701], ["N", 0.0, 0.0, 0.0701], ["N", 0.1667, 0.3333, 0.0701], ["N", 0.3333, 0.6667, 0.0701], ["N", 0.3333, 0.1667, 0.0701], ["N", 0.5, 0.5, 0.0701], ["N", 0.6667, 0.8333, 0.0701], ["N", 0.5, 0.0, 0.0701], ["N", 0.6667, 0.3333, 0.0701], ["N", 0.8333, 0.6667, 0.0701], ["N", 0.8333, 0.1667, 0.0701], ["Ga", 0.0, 0.5, 0.1126], ["Ga", 0.1667, 0.8333, 0.1126], ["Ga", 0.0, 0.0, 0.1126], ["Ga", 0.1667, 0.3333, 0.1126], ["Ga", 0.3333, 0.6667, 0.1126], ["Ga", 0.3333, 0.1667, 0.1126], ["Ga", 0.5, 0.5, 0.1126], ["Ga", 0.6667, 0.8333, 0.1126], ["Ga", 0.5, 0.0, 0.1126], ["Ga", 0.6667, 0.3333, 0.1126], ["Ga", 0.8333, 0.6667, 0.1126], ["Ga", 0.8333, 0.1667, 0.1126], ["N", 0.1667, 0.6667, 0.1264], ["N", 0.3333, 1.0, 0.1264], ["N", 0.1667, 0.1667, 0.1264], ["N", 0.3333, 0.5, 0.1264], ["N", 0.5, 0.8333, 0.1264], ["N", 0.5, 0.3333, 0.1264], ["N", 0.6667, 0.6667, 0.1264], ["N", 0.8333, 1.0, 0.1264], ["N", 0.6667, 0.1667, 0.1264], ["N", 0.8333, 0.5, 0.1264], ["N", 0.0, 0.8333, 0.1264], ["N", 1.0, 0.3333, 0.1264], ["Ga", 0.1667, 0.6667, 0.1688], ["Ga", 0.3333, 1.0, 0.1688], ["Ga", 0.1667, 0.1667, 0.1688], ["Ga", 0.3333, 0.5, 0.1688], ["Ga", 0.5, 0.8333, 0.1688], ["Ga", 0.5, 0.3333, 0.1688], ["Ga", 0.6667, 0.6667, 0.1688], ["Ga", 0.8333, 1.0, 0.1688], ["Ga", 0.6667, 0.1667, 0.1688], ["Ga", 0.8333, 0.5, 0.1688], ["Ga", 0.0, 0.8333, 0.1688], ["Ga", 1.0, 0.3333, 0.1688], ["N", 0.0, 0.5, 0.1827], ["N", 0.1667, 0.8333, 0.1827], ["N", 0.0, 0.0, 0.1827], ["N", 0.1667, 0.3333, 0.1827], ["N", 0.3333, 0.6667, 0.1827], ["N", 0.3333, 0.1667, 0.1827], ["N", 0.5, 0.5, 0.1827], ["N", 0.6667, 0.8333, 0.1827], ["N", 0.5, 0.0, 0.1827], ["N", 0.6667, 0.3333, 0.1827], ["N", 0.8333, 0.6667, 0.1827], ["N", 0.8333, 0.1667, 0.1827], ["Ga", 0.0, 0.5, 0.2251], ["Ga", 0.1667, 0.8333, 0.2251], ["Ga", 0.0, 0.0, 0.2251], ["Ga", 0.1667, 0.3333, 0.2251], ["Ga", 0.3333, 0.6667, 0.2251], ["Ga", 0.3333, 0.1667, 0.2251], ["Ga", 0.5, 0.5, 0.2251], ["Ga", 0.6667, 0.8333, 0.2251], ["Ga", 0.5, 0.0, 0.2251], ["Ga", 0.6667, 0.3333, 0.2251], ["Ga", 0.8333, 0.6667, 0.2251], ["Ga", 0.8333, 0.1667, 0.2251], ["N", 0.1667, 0.6667, 0.239], ["N", 0.3333, 1.0, 0.239], ["N", 0.1667, 0.1667, 0.239], ["N", 0.3333, 0.5, 0.239], ["N", 0.5, 0.8333, 0.239], ["N", 0.5, 0.3333, 0.239], ["N", 0.6667, 0.6667, 0.239], ["N", 0.8333, 1.0, 0.239], ["N", 0.6667, 0.1667, 0.239], ["N", 0.8333, 0.5, 0.239], ["N", 0.0, 0.8333, 0.239], ["N", 1.0, 0.3333, 0.239], ["H", 0.3333, 1.0, 0.2611], ["H", 0.1667, 0.1667, 0.2611], ["H", 0.3333, 0.5, 0.2611], ["H", 0.5, 0.8333, 0.2611], ["H", 0.6667, 0.6667, 0.2611], ["H", 0.6667, 0.1667, 0.2611], ["H", 0.8333, 0.5, 0.2611], ["H", 0.0, 0.8333, 0.2611], ["H", 1.0, 0.3333, 0.2611], ["O", 0.1271, 0.0109, 0.7557], ["Zr", 0.2869, 0.7339, 0.7321], ["Zr", 0.9184, 0.0838, 0.9257], ["Zr", 0.2033, 0.0764, 0.9371], ["Sr", 0.895, 0.8202, 0.7359], ["Sr", 0.0, 0.7092, 0.9254], ["O", 0.5536, 0.5392, 0.9073], ["Sr", 0.5092, 0.336, 0.7964], ["O", 0.8085, 0.8706, 0.9099], ["O", 0.8788, 0.8978, 0.8209], ["O", 0.6823, 0.0445, 0.7703], ["Zr", 0.1013, 0.4075, 0.6712], ["Zr", 0.6539, 0.7109, 0.9331], ["O", 0.9669, 0.4895, 0.9574], ["O", 0.6508, 0.2026, 0.8565], ["O", 0.4196, 0.0645, 0.717], ["O", 0.1673, 0.5438, 0.8087], ["O", 0.1422, 0.9463, 0.9042], ["N", 0.8827, 0.8183, 0.641], ["O", 0.1748, 0.8331, 0.8207], ["Zr", 0.8542, 0.1206, 0.7372], ["O", 0.798, 0.6785, 0.9571], ["O", 0.9513, 0.7646, 0.8688], ["N", 0.342, 0.5933, 0.7517], ["O", 0.3931, 0.9569, 0.8767], ["N", 0.1954, 0.8777, 0.6503], ["O", 0.8185, 0.6353, 0.6973], ["O", 0.6776, 0.6745, 0.8501], ["N", 0.1266, 0.2103, 0.9221], ["O", 0.5105, 0.0414, 0.6471], ["Sr", 0.0976, 0.1648, 0.7937], ["O", 0.4228, 0.4963, 0.8099], ["O", 0.3726, 0.094, 0.774], ["Sr", 0.4187, 0.8764, 0.9388], ["O", 0.0022, 0.0031, 0.959], ["O", 0.8929, 0.1816, 0.6488], ["Sr", 0.9001, 0.3942, 0.7965], ["O", 0.733, 0.4208, 0.9129], ["N", 0.5415, 0.5081, 0.6502], ["N", 0.2515, 0.0963, 0.8512], ["O", 0.3575, 0.2171, 0.9636], ["O", 0.3073, 0.6549, 0.9594], ["O", 0.9491, 0.4039, 0.8541], ["Zr", 0.4824, 0.525, 0.735], ["O", 0.6311, 0.8413, 0.9609], ["Zr", 0.7656, 0.6798, 0.7993], ["Zr", 0.5391, 0.0839, 0.7535], ["O", 0.0009, 0.2943, 0.7615], ["N", 0.3841, 0.22, 0.9067], ["Zr", 0.3502, 0.0276, 0.6708], ["O", 0.4096, 0.821, 0.6972], ["O", 0.9614, 0.0889, 0.8744], ["N", 0.3946, 0.6866, 0.8438], ["O", 0.6514, 0.5794, 0.7612], ["O", 0.9491, 0.7513, 0.7818], ["O", 0.1291, 0.7742, 0.737], ["Sr", 0.3021, 0.4909, 0.9245], ["O", 0.5038, 0.7656, 0.9063], ["O", 0.1891, 0.3092, 0.6478], ["Zr", 0.8073, 0.321, 0.9375], ["O", 0.199, 0.8879, 0.9592], ["Zr", 0.1789, 0.2025, 0.878], ["Zr", 0.84, 0.8614, 0.8632], ["N", 0.3106, 0.4641, 0.6957], ["Zr", 0.2988, 0.1535, 0.7352], ["Sr", 0.0153, 0.0653, 0.671], ["Zr", 0.4611, 0.5251, 0.8506], ["Sr", 0.7726, 0.4983, 0.8626], ["Zr", 0.1848, 0.8772, 0.7776], ["O", 0.8229, 0.19, 0.9062], ["O", 0.8808, 0.174, 0.8189], ["Zr", 0.4351, 0.6761, 0.6752], ["O", 0.8579, 0.174, 0.9602], ["N", 0.2458, 0.4102, 0.8686], ["Sr", 0.0397, 0.6818, 0.6801], ["O", 0.1243, 0.5437, 0.7087], ["O", 0.0217, 0.2607, 0.7045], ["Zr", 0.4478, 0.1734, 0.8683], ["O", 0.374, 0.1923, 0.6452], ["O", 0.9894, 0.4823, 0.6499], ["N", 0.6326, 0.2683, 0.9605], ["N", 0.3606, 0.8377, 0.7718], ["Zr", 0.1696, 0.5425, 0.8521], ["O", 0.7559, 0.5081, 0.8119], ["O", 0.2748, 0.5999, 0.6467], ["Zr", 0.5364, 0.3641, 0.9336], ["Zr", 0.3817, 0.6741, 0.7945], ["Zr", 0.3798, 0.3473, 0.6734], ["Zr", 0.1701, 0.87, 0.8619], ["Zr", 0.1726, 0.4, 0.7355], ["O", 0.7088, 0.1623, 0.7202], ["Zr", 0.8249, 0.1931, 0.8598], ["O", 0.5135, 0.368, 0.8513], ["O", 0.693, 0.9562, 0.8519], ["O", 0.883, 0.0008, 0.7688], ["Zr", 0.7138, 0.6886, 0.6678], ["O", 0.5874, 0.6757, 0.7045], ["O", 0.8397, 0.9792, 0.7084], ["Sr", 0.7245, 0.4029, 0.72], ["O", 0.5021, 0.5081, 0.96], ["O", 0.4925, 0.3624, 0.7112], ["N", 0.6088, 0.8002, 0.651], ["O", 0.1601, 0.6836, 0.8798], ["Sr", 0.6796, 0.0287, 0.6761], ["N", 0.2948, 0.3223, 0.7526], ["O", 0.6523, 0.2827, 0.7658], ["Zr", 0.7516, 0.9709, 0.802], ["O", 0.6043, 0.7702, 0.7957], ["O", 0.2374, 0.1297, 0.6932], ["Zr", 0.4971, 0.8504, 0.8688]]}, "definitions": "The barrier for holes is the channel's valence edge less the insulator's, and that for electrons is the insulator's conduction edge less the channel's. By our own rule, the glass's valence edge passes over one filled level for every 20 anions, which in oxides usually puts it 0.2 to 0.7 eV under the highest, and with nitrogen can put it further. Its conduction edge passes over up to as many empty levels that are spread over fewer than ten atoms.", "notes_on_the_results": {"known_limit": "Against 12 measured cases on GaN and SiC, ten of this method's conduction edges were within about 0.8 eV, as often high as low. MgO's was about 3 eV too low, and that of an oxide of Al and Ti 1.5 eV too high. So a change in the barrier for electrons between insulators was no better than predicting none. "}, "run_times": ["r²SCAN and HSE06 on the channel's crystal (4 atoms): 11 s on 16 vCPUs (Intel Xeon).", "melt, quench and vibrations of the glass with PET-MAD, 6 runs (102 atoms): 1,899 to 3,246 s each on 4 vCPUs (AMD EPYC).", "r²SCAN relaxation of the glass in the DFT code, 6 runs (102 atoms): 180 to 456 s each on 16 vCPUs (AMD EPYC, Intel Xeon).", "levels of the glass in the DFT code, once with HSE06 and twice with dielectric-dependent PBE0, 6 runs (102 atoms): 220 to 467 s each on 16 vCPUs (AMD EPYC, Intel Xeon).", "melt and quench of the insulator on the channel with PET-MAD, 10 runs (278 atoms): 698 to 2,138 s each on 16 vCPUs (AMD EPYC, Intel Xeon).", "r²SCAN relaxation of the stack in the DFT code, 10 runs (368 atoms): 412 to 1,129 s each on 16 vCPUs (AMD EPYC, Intel Xeon)."]}